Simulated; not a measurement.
{"material": "amorphous Ca₅₀Si₅₀ oxynitride with 36% N", "family": "silicate glasses and oxynitrides", "design": {"base": "Si", "second": "Ca", "second_percent": 50, "third": null, "third_percent": 0, "fourth": null, "fourth_percent": 0, "nitrogen": 36}, "nominal_atomic_percent": {"Ca": 22.01, "N": 20.15, "O": 35.82, "Si": 22.01}, "method": "One cell of this glass, which learned potentials quenched from the melt and DFT then relaxed. One cell's values scatter about the glass's. Springs kept the hot anions from pairing. So fast a quench leaves more disorder than a real glass has, and the composition may really crystallise or unmix. VASP then calculated the cells in r²SCAN+rVV10 at one k-point, without spin. A cell counts as relaxed if no force is over 0.15 eV/Å. A learned potential proposes how the ions follow a strain or a field, and directions in which it slides are pinned. That can leave one cell's modulus a fifth too high. The moduli are Voigt's averages, an upper bound. Neighbours are counted within 1.32 times the cation's usual distance to its three nearest anions, and their means are over the cations. The mean bond length averages each kind of bond's median. The formation energy is from the elements' crystals and molecules, whose runs had their own cutoff and k-meshes, with no correction. The electrons' responses are plain r²SCAN's. The spectrum is of independent electrons on a finer mesh, with the empty bands raised by HSE06's shift. Tauc's line is fitted where α is 30,000 to 200,000 per cm, and no gap is given where it ends well below the cells' lowest transitions. The index is at 633 nm, from ε∞ in a finite field, with that spectrum's dispersion.", "check_against_measurements": {"summary": "Against measurements on dense films and bulk glasses of oxides and oxynitrides, this method's mean error, and its root-mean-square error in a change, were: density 1% low and 5% (45 cases); Young's modulus 18% low and 21% (29 cases); index 1% high and 3% (34 cases); dielectric constant κ 3% low and 37% (76 cases); Tauc gap 13% low and 23% (31 cases, and 1 with no value). Over amorphous materials of all sorts, they were 1% high and 2% for 50 bond lengths, and 1% high and 13% for 53 coordination numbers. No formation energy or thermal conductivity was compared.", "properties": {"density": {"bar": "met", "least_change_taken_as_resolved": "12%"}, "Young's modulus": {"bar": "missed, with an error in a change of 21% (23% among films), against a bar of 11% and 64% for predicting no change", "least_change_taken_as_resolved": "26%"}, "refractive index": {"bar": "missed, with an error in a change of 4.1% among films, against a bar of 3.5% and 19% for predicting no change", "least_change_taken_as_resolved": "7%"}, "dielectric constant κ": {"bar": "missed, with an error in a change of 37% (45% among films), against a bar of 15% and 90% for predicting no change", "least_change_taken_as_resolved": "57%"}, "Tauc gap": {"bar": "missed, with an error in a change of 23%, against a bar of 9% and 39% for predicting no change", "least_change_taken_as_resolved": "26%"}, "mean bond length": {"bar": "missed, with an error in a change of 2.7% among films, against a bar of 2% and 22% for predicting no change", "least_change_taken_as_resolved": "4%"}, "mean coordination number": {"bar": "missed, with an error in a change of 13% (15% among films), against a bar of 10% and 69% for predicting no change", "least_change_taken_as_resolved": "17%"}}}, "atoms_in_the_cell": {"Ca": 22, "N": 20, "O": 34, "Si": 21}, "density_g_per_cm3": 2.927, "youngs_modulus_gpa": 95.358, "mean_coordination": 4.953, "mean_bond_length_angstrom": 2.123, "formation_energy_ev_per_atom": -2.502, "bulk_modulus_gpa": 77.854, "shear_modulus_gpa": 36.794, "failures": [], "structure_from_the_learned_potential": {"cubic_cell_side_angstrom": 10.934, "positions_angstrom": {"Ca": [[3.436, 5.376, 4.044], [2.821, 5.035, 9.967], [1.418, 0.655, 10.65], [0.418, 8.462, 5.297], [4.247, 9.41, 4.652], [9.385, 2.692, 6.006], [7.806, 2.677, 9.583], [6.221, 7.393, 6.491], [9.249, 6.418, 8.151], [4.551, 1.621, 8.544], [7.8, 10.833, 7.735], [0.713, 5.009, 5.573], [9.217, 10.552, 1.284], [10.666, 6.92, 0.94], [3.258, 9.634, 8.213], [6.634, 0.646, 4.782], [3.265, 7.842, 0.212], [6.28, 2.076, 1.77], [7.281, 7.102, 0.269], [1.818, 0.709, 3.983], [7.584, 5.215, 4.077], [0.146, 0.084, 7.632]], "N": [[2.554, 7.144, 8.695], [0.694, 2.85, 9.804], [4.059, 8.267, 6.533], [6.662, 8.291, 2.868], [2.773, 5.544, 6.224], [7.029, 3.915, 0.491], [9.93, 3.299, 1.157], [2.265, 0.909, 8.441], [0.536, 3.047, 7.203], [4.247, 3.711, 1.277], [3.852, 7.445, 2.682], [3.178, 3.529, 8.33], [5.171, 0.89, 0.016], [9.259, 9.425, 3.817], [4.772, 5.763, 7.645], [10.154, 1.086, 3.05], [2.998, 2.976, 3.768], [10.834, 7.56, 9.559], [5.101, 5.737, 10.431], [4.747, 3.405, 6.07]], "O": [[5.686, 10.322, 8.755], [5.584, 6.305, 4.447], [10.369, 3.652, 4.119], [7.698, 0.42, 10.189], [8.191, 7.179, 5.027], [6.261, 9.316, 0.338], [7.106, 6.519, 8.785], [6.619, 1.772, 7.091], [9.053, 9.169, 8.384], [1.55, 2.92, 1.43], [8.717, 0.685, 5.453], [3.089, 1.13, 1.762], [2.126, 9.309, 3.836], [5.967, 5.835, 1.988], [8.731, 5.764, 1.634], [4.093, 0.795, 5.05], [9.013, 8.536, 0.204], [0.205, 6.729, 6.979], [6.783, 9.383, 5.302], [1.114, 9.06, 7.495], [0.2, 10.813, 5.309], [1.512, 8.071, 1.531], [10.616, 10.359, 10.218], [7.166, 0.008, 2.344], [4.699, 10.165, 2.209], [9.44, 1.739, 8.269], [9.381, 4.253, 8.839], [3.128, 10.043, 10.925], [7.542, 4.088, 6.042], [5.735, 2.434, 3.853], [6.255, 3.903, 8.421], [1.433, 6.754, 3.88], [0.949, 5.181, 0.297], [8.206, 3.289, 2.807]], "Si": [[3.764, 4.453, 7.039], [9.854, 2.736, 2.877], [3.45, 6.868, 7.202], [6.222, 10.695, 10.241], [2.203, 7.901, 2.98], [1.82, 2.533, 8.28], [9.777, 0.014, 4.372], [0.953, 7.588, 8.229], [4.024, 0.075, 0.922], [5.433, 7.035, 3.008], [7.863, 8.598, 4.291], [0.506, 3.654, 0.398], [6.252, 9.68, 1.97], [5.837, 5.514, 8.917], [9.883, 8.95, 9.779], [5.5, 4.717, 0.793], [6.333, 3.347, 6.797], [3.073, 2.832, 2.066], [4.334, 2.391, 4.672], [10.421, 3.057, 8.565], [8.448, 4.205, 1.361]]}}, "structure_relaxed_by_dft": {"cubic_cell_side_angstrom": 10.92, "positions_angstrom": {"Ca": [[3.443, 5.376, 4.045], [2.803, 5.004, 9.962], [1.426, 0.67, 10.654], [0.438, 8.461, 5.302], [4.244, 9.415, 4.651], [9.369, 2.683, 6.011], [7.78, 2.647, 9.551], [6.2, 7.391, 6.483], [9.217, 6.386, 8.104], [4.552, 1.602, 8.497], [7.764, 10.78, 7.667], [0.701, 5.013, 5.542], [9.202, 10.581, 1.236], [10.64, 6.921, 0.946], [3.239, 9.613, 8.216], [6.645, 0.648, 4.741], [3.254, 7.815, 0.2], [6.256, 2.083, 1.757], [7.27, 7.102, 0.255], [1.812, 0.706, 3.966], [7.605, 5.208, 4.078], [0.128, 0.068, 7.648]], "N": [[2.542, 7.112, 8.69], [0.706, 2.86, 9.8], [4.03, 8.256, 6.516], [6.664, 8.286, 2.885], [2.766, 5.529, 6.213], [7.006, 3.918, 0.465], [9.907, 3.292, 1.148], [2.263, 0.902, 8.435], [0.541, 3.055, 7.2], [4.223, 3.72, 1.279], [3.855, 7.435, 2.674], [3.186, 3.518, 8.319], [5.165, 0.882, 0.005], [9.262, 9.405, 3.827], [4.769, 5.764, 7.621], [10.154, 1.082, 3.046], [2.989, 2.968, 3.781], [10.793, 7.524, 9.543], [5.071, 5.743, 10.416], [4.761, 3.409, 6.062]], "O": [[5.681, 10.301, 8.73], [5.589, 6.293, 4.446], [10.308, 3.666, 4.113], [7.699, 0.404, 10.176], [8.183, 7.166, 5.05], [6.247, 9.297, 0.338], [7.09, 6.527, 8.787], [6.641, 1.784, 7.091], [9.07, 9.188, 8.346], [1.534, 2.911, 1.453], [8.71, 0.683, 5.447], [3.083, 1.132, 1.753], [2.131, 9.307, 3.823], [5.967, 5.831, 1.98], [8.715, 5.757, 1.637], [4.098, 0.796, 5.072], [8.988, 8.547, 0.193], [0.205, 6.708, 6.965], [6.788, 9.383, 5.316], [1.103, 9.039, 7.505], [0.209, 10.801, 5.313], [1.518, 8.05, 1.524], [10.635, 10.333, 10.194], [7.17, 0.02, 2.338], [4.706, 10.166, 2.219], [9.436, 1.737, 8.266], [9.364, 4.25, 8.853], [3.122, 10.018, 10.92], [7.556, 4.109, 6.051], [5.723, 2.427, 3.84], [6.243, 3.913, 8.416], [1.448, 6.749, 3.886], [0.959, 5.183, 0.333], [8.172, 3.27, 2.786]], "Si": [[3.765, 4.446, 7.029], [9.827, 2.727, 2.865], [3.43, 6.853, 7.19], [6.218, 10.673, 10.222], [2.213, 7.893, 2.974], [1.825, 2.529, 8.269], [9.775, 0.011, 4.367], [0.943, 7.559, 8.229], [4.024, 0.071, 0.923], [5.438, 7.029, 3.006], [7.867, 8.585, 4.301], [0.502, 3.653, 0.411], [6.26, 9.667, 1.977], [5.815, 5.519, 8.907], [9.872, 8.934, 9.754], [5.483, 4.722, 0.788], [6.338, 3.36, 6.794], [3.061, 2.832, 2.079], [4.33, 2.392, 4.679], [10.415, 3.06, 8.564], [8.423, 4.198, 1.344]]}}, "run_times": ["melt and quench on the learned potential PET-MAD-S 1.6 (with VASP's single points, to correct its pressure), 6 runs (97 to 100 atoms): 3,757 to 4,689 s each on 4 vCPUs (Intel Xeon).", "r²SCAN+rVV10 relaxation in VASP, 6 runs (97 to 100 atoms): 319 to 2,034 s each on 16 vCPUs (AMD EPYC, Intel Xeon).", "r²SCAN response to a field in VASP, 4 runs (100 atoms): 1,502 to 2,848 s each on 16 vCPUs (AMD EPYC).", "r²SCAN+rVV10 force constants in VASP, 4 runs (100 atoms): 782 to 982 s each on 16 vCPUs (AMD EPYC).", "r²SCAN+rVV10 elastic constants in VASP, 6 runs (97 to 100 atoms): 698 to 1,500 s each on 16 vCPUs (AMD EPYC, Intel Xeon).", "HSE06 levels in VASP, 4 runs (100 atoms): 209 to 458 s each on 16 vCPUs (AMD EPYC, Intel Xeon).", "r²SCAN optical spectrum in VASP, 4 runs (100 atoms): 494 to 631 s each on 16 vCPUs (AMD EPYC)."]}